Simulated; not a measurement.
{"step": "H in a bond of the channel → H on the interface's O, in a cell of charge +1", "site": "one of the stack's own O atoms", "place": "2.5 Å into the amorphous SiO₂ from interface 2, the C face, (000-1), of 4H-SiC under SiO₂", "stack": "SiO₂ on the polar faces of 4H-SiC", "series": ["a proton that crosses the interface in a stack of SiO₂ on the polar faces of 4H-SiC"], "model": "The clean cell has 282 atoms and is 11.1 × 11.1 Å in the plane. It repeats 15 Å of 4H-SiC and 11 Å of amorphous SiO₂, with no vacuum. In the plane the 4H-SiC has r²SCAN's lattice constant (a = 3.078 Å). The film is one small, fully bonded network of about 2.2 g/cm³, which stands in for the glass. Interface 1 has 11 Si–O bonds to the film, with one C adatom on three Si. Interface 2 has eight C–Si and three C–O bonds to the film. The cell is one of 48 networks that were annealed by switching bonds under a model of springs, with eight H atoms on chosen sorts of site. The learned potential PET-MAD relaxed the lowest, and r²SCAN chose among eight for a low energy, a clean gap, a small field in the channel and a usual density. The cell was aged until 47 anneals and pushes with PET-MAD proposed nothing that r²SCAN put 0.01 eV lower. r²SCAN then relaxed its atoms and its period. A real interface has many local structures, and this is only one.", "method": "Plane-wave PAW DFT in our DFT code, with waves that fade out about a cutoff of 510 eV and end at 561, the one k-point (¼, ¼, ¼) and 0.01 eV of Gaussian smearing. A model of springs sketched routes for this step, with its possible partners and the sides from which they meet. PET-MAD and another learned potential followed those, and proposed 2 routes. The meta-GGA r²SCAN took a single point at each one's top, and relaxed the ends of each, with all atoms free in a fixed lattice. It ran a climbing-image nudged elastic band of five inner images on 2 of them, and the one with about the lowest top is given, with a preference for the named bonds and for low ends. The screened hybrid HSE06 then relaxed that route's ends and band again. The values in the double range-separated hybrid HISS are single points on HSE06's structures. A charge's periodic images are removed by this study's own solution of Komsa and Pasquarello's model for layered dielectrics. A band edge is the bulk's in the same functional, lined up by the potential in its layer. Every functional's start, top and end were solved with a search for lower electronic states. This is one step at one site of one model, and another mechanism can be lower. The energies have no vibrations, tunnelling or temperature.", "known_errors": "Against 10 measured activation energies of H₂'s reaction with dangling bonds and of the H's loss, with zero-point terms, HSE06 was 0.35 eV off on average (16% of their size). That missed our marks, but beat predicting no change between like cases. The others' mean misses were: HISS 0.36 eV (17%), r²SCAN 0.39 eV (18%). At the Si and Ge of a channel, its barriers counted from H₂ in the gas were on average 0.33 eV too low (21%), and its energies to free an H atom 0.48 eV too high (18%). Some of the measured barriers count from H₂ dissolved in the oxide, which could move that first error by 0.1 eV (6%) either way. Those are all in Si, SiGe, SiC or SiO₂, and no other material's, passivant's or step's energy was checked. In 162 cases drawn at random, a wider search from another seed found a top over 0.1 eV lower in r²SCAN for 11, by up to 1.05 eV (65% of its barrier). In 124 cases, VASP's r²SCAN barrier on the same structures differed by 0.01 eV on average (0.9%).", "notes": ["In HSE06 and r²SCAN H283 starts on C7 alone, and not midway in a bond.", "In HSE06 and r²SCAN an atom over 5 Å away moves by over 0.4 Å between the ends, so the energies may include a change in the stack itself."], "conventions": "The reaction energy is the end's less the start's. Each is this route's own local minimum, with the reactants or the products side by side, and their lowest form can lie well under it. Atoms keep their numbers in the clean stack, but for added ones and the site's own H, which follow those, and z runs across the layers. Each near atom is given in one periodic image, so a bond may cross the cell's edge. An IAO charge is an atom's charge in our DFT code's intrinsic atomic orbitals. This thin cell's gap is wider than the bulk's, so it can hold a carrier on atoms that it would leave in a thick layer.", "bonds_in_HSE06": {"broken": ["C7–H283"], "formed": ["C7–Si195", "O275–H283"]}, "barrier_eV": {"HSE06": 1.65, "HISS": 1.96, "r²SCAN": 1.57}, "reverse_barrier_eV": {"HSE06": 1.86, "HISS": 2.04, "r²SCAN": 1.77}, "reaction_energy_eV": {"HSE06": -0.21, "HISS": -0.08, "r²SCAN": -0.2}, "agreement_of_the_functionals": {"spread_of_the_barrier": "0.39 eV, or 24% of HSE06's barrier", "all_give_the_reaction_energy_one_sign": true}, "paths": {"HSE06": {"distance_along_it_angstrom": [0.0, 0.91, 1.89, 2.12, 2.89, 3.66, 4.41], "uncorrected_energy_eV": [0.0, 0.13, 0.37, 0.4, 1.67, 0.16, -0.2], "lengths_angstrom": {"C7–Si195": [3.24, 2.88, 2.16, 2.09, 1.94, 1.88, 1.87], "C7–H283": [1.1, 1.12, 1.12, 1.12, 1.6, 2.49, 2.88], "Si19–H283": [2.44, 2.46, 2.43, 2.45, 2.87, 3.46, 3.81], "O275–H283": [2.95, 2.52, 2.28, 2.2, 1.33, 0.99, 1.02]}}, "r²SCAN": {"distance_along_it_angstrom": [0.0, 0.69, 1.5, 2.2, 2.84, 3.59, 4.35], "uncorrected_energy_eV": [0.0, 0.06, 0.29, 0.42, 1.59, 0.19, -0.19], "lengths_angstrom": {"C7–Si195": [3.21, 2.98, 2.45, 2.06, 1.94, 1.88, 1.86], "C7–H283": [1.1, 1.12, 1.12, 1.13, 1.61, 2.47, 2.88], "Si19–H283": [2.44, 2.46, 2.44, 2.48, 2.88, 3.44, 3.81], "O275–H283": [2.93, 2.61, 2.32, 2.08, 1.33, 0.99, 1.04]}}}, "hydrogen's_vibrations_in_r²SCAN": {"moving_atoms_with_all_others_held": ["H283"], "harmonic_modes_per_cm": {"start": [782, 845, 2837], "top": ["1564i", 880, 1562], "end": [840, 1482, 2309]}, "zero_point_energy_to_add_eV": {"barrier": {"H": -0.125, "D": -0.089}, "reverse_barrier": {"H": -0.136, "D": -0.096}, "reaction_energy": {"H": 0.01, "D": 0.007}}}, "rates": {"about": "Estimates as (kT/h) exp(−barrier/kT), with any zero-point term above, and with no entropy or tunnelling. They are for atoms that already lie as at that end, so the supply of a reactant isn't in them. A barrier under 0.15 eV has none, nor has a path with no top between its ends, or an end that is held or that lies over a dip. The isotope ratio is from the harmonic partition functions of the modes above. An error of 0.1 eV is a factor of 18 at 125 °C, and of 6 at 400 °C.", "forward at 125 °C": {"log10_per_second": {"HSE06": -6.4, "HISS": -10.3, "r²SCAN": -5.4}, "spread_in_decades": 4.9, "rate_over_that_with_D_for_every_moving_H": 3.1}, "forward at 400 °C": {"log10_per_second": {"HSE06": 1.7, "HISS": -0.6, "r²SCAN": 2.3}, "spread_in_decades": 2.9, "rate_over_that_with_D_for_every_moving_H": 2.1}, "reverse at 125 °C": {"log10_per_second": {"HSE06": -8.9, "HISS": -11.2, "r²SCAN": -7.8}, "spread_in_decades": 3.4, "rate_over_that_with_D_for_every_moving_H": 3.2}, "reverse at 400 °C": {"log10_per_second": {"HSE06": 0.2, "HISS": -1.1, "r²SCAN": 0.9}, "spread_in_decades": 2.0, "rate_over_that_with_D_for_every_moving_H": 2.1}}, "electrons_in_HSE06": {"gap of 4H-SiC, eV": 3.13, "start": {"iao_charges": {"H283": 0.13, "C7": -0.95, "Si19": 1.07, "O275": -0.87}, "localised orbitals over the valence edge of 4H-SiC": [{"eV": 3.29, "spin": "both", "filling": 0.0, "largest_shares": {"Si195": 0.32, "H283": 0.12, "O249": 0.11, "O275": 0.09}}]}, "top": {"iao_charges": {"H283": 0.36, "C7": -1.07, "Si19": 1.04, "O275": -0.81}}, "end": {"iao_charges": {"H283": 0.4, "C7": -1.08, "Si19": 1.05, "O275": -0.74}}}, "ends_in_HSE06": {"start": [{"atom": "H283", "bonds_angstrom": {"C7": 1.098}}, {"atom": "C7", "bonds_angstrom": {"H283": 1.098, "Si20": 1.872, "Si23": 1.886, "Si19": 1.891}, "bond_angles_degrees": [102.5, 106.1, 110.3, 112.3, 112.4, 112.8]}, {"atom": "Si19", "bonds_angstrom": {"C2": 1.869, "C34": 1.889, "C7": 1.891, "C5": 1.922}, "bond_angles_degrees": [107.0, 107.0, 109.7, 110.7, 111.0, 111.4]}, {"atom": "O275", "bonds_angstrom": {"Si195": 1.547, "Si212": 1.66}, "bond_angles_degrees": [153.6]}], "end": [{"atom": "H283", "bonds_angstrom": {"O275": 1.022}}, {"atom": "C7", "bonds_angstrom": {"Si195": 1.865, "Si20": 1.914, "Si23": 1.929, "Si19": 1.938}, "bond_angles_degrees": [101.5, 106.7, 106.8, 107.9, 110.9, 121.9]}, {"atom": "Si19", "bonds_angstrom": {"C2": 1.873, "C34": 1.905, "C5": 1.907, "C7": 1.938}, "bond_angles_degrees": [105.6, 108.0, 109.7, 110.5, 111.1, 112.0]}, {"atom": "O275", "bonds_angstrom": {"H283": 1.022, "Si212": 1.77, "Si195": 1.777}, "bond_angles_degrees": [104.4, 110.4, 143.7]}]}, "near_atoms_in_HSE06_angstrom": {"start": {"H283": [0.89, -0.09, 0.58], "O275": [0.74, 0.3, -2.34], "C7": [1.0, -0.09, 1.68], "Si195": [1.91, -0.15, -1.43], "O256": [-2.28, 0.36, 0.24], "Si20": [-0.31, 1.15, 2.21], "C3": [-2.05, 0.58, 1.67], "H187": [-1.18, -2.33, 0.6], "O255": [1.77, -1.57, -0.87], "Si19": [0.59, -1.85, 2.24], "Si212": [-0.55, 0.02, -3.34], "O273": [-0.99, 2.45, -1.12], "C2": [-1.13, -2.35, 1.7], "O249": [3.19, 0.68, -1.05], "O260": [-1.64, -1.06, -2.78], "O228": [1.69, 2.63, -0.81], "Si23": [2.73, 0.4, 2.25], "O231": [-1.22, 1.46, -3.5], "Si214": [-3.69, 0.54, -0.58], "Si208": [-2.03, 2.3, -2.37], "C5": [1.92, -3.06, 1.56], "O261": [-3.3, 1.41, -1.88], "O259": [0.13, -0.55, -4.67], "C35": [-0.28, 1.13, 4.11], "C34": [0.6, -1.84, 4.13], "C38": [2.72, 0.39, 4.13], "Si22": [3.59, -2.54, 2.27], "Si27": [1.45, -4.77, 2.28]}, "top, those over 0.1 Å from the start": {"H283": [0.0, 0.0, 0.0], "O275": [0.24, 0.02, -1.31], "C7": [0.95, -0.1, 1.28], "Si195": [1.7, -0.22, -0.5], "Si20": [-0.31, 1.18, 2.1], "O255": [2.09, -1.67, -0.9], "Si19": [0.58, -1.85, 2.12], "Si212": [-0.59, -0.17, -2.81], "O273": [-1.06, 2.6, -1.0], "O249": [2.97, 0.7, -0.85], "O260": [-1.84, -1.16, -2.53], "O228": [1.71, 2.82, -0.82], "O231": [-1.07, 1.31, -3.2], "O259": [0.27, -0.75, -4.05]}, "end, those over 0.1 Å from the start": {"H283": [-0.8, 0.18, -0.72], "O275": [0.01, 0.05, -1.33], "C7": [1.04, -0.09, 1.47], "Si195": [1.47, -0.2, -0.34], "O256": [-2.2, 0.33, 0.17], "Si212": [-0.66, -0.13, -2.95], "O273": [-1.04, 2.58, -1.05], "O249": [2.76, 0.67, -0.8], "O260": [-1.89, -1.12, -2.61], "O228": [1.72, 2.88, -0.81], "O231": [-1.1, 1.37, -3.3], "O259": [0.23, -0.73, -4.13]}}, "other_routes_in_r²SCAN": ["Its top lies 0.00 eV over the given one's."], "run_times": ["r²SCAN relaxation in our DFT code (282 atoms): 48 s on 16 vCPUs (AMD EPYC).", "r²SCAN single point with a search for lower states in our DFT code, 4 runs (282 to 283 atoms): 94 to 279 s each on 16 vCPUs (AMD EPYC, Intel Xeon).", "sketches of the reaction's routes from a model of springs: 4 s on 2 vCPUs (AMD EPYC).", "searches for saddles and their ends with a learned potential, and not DFT (283 atoms): 26 s on one shared H100.", "r²SCAN single point in our DFT code, 2 runs (283 atoms): 51 to 54 s each on 16 vCPUs (AMD EPYC, AMD EPYC 9755).", "r²SCAN relaxation of a reaction's end in our DFT code, 4 runs (283 atoms): 69 to 135 s each on 16 vCPUs (AMD EPYC).", "search of the reaction's routes with the learned potential PET-MAD (283 atoms): 1,243 s on 16 vCPUs (AMD EPYC).", "r²SCAN elastic band in our DFT code, 2 runs (283 atoms): 763 to 1,068 s each on 16 vCPUs (Intel Xeon).", "HSE06 relaxation in our DFT code (282 atoms): 221 s on 16 vCPUs (AMD EPYC).", "HSE06 single point with a search for lower states in our DFT code (282 atoms): 29 s on one H200.", "HSE06 relaxation of a reaction's end in our DFT code, 2 runs (283 atoms): 319 to 347 s each on 16 vCPUs (Intel Xeon 6975P-C).", "HSE06 elastic band in our DFT code (283 atoms): 1,689 s on 32 vCPUs (Intel Xeon).", "HSE06 single point with a search for lower states in our DFT code, 3 runs (283 atoms): 612 to 698 s each on 32 vCPUs (AMD EPYC, Intel Xeon).", "HISS single point with a search for lower states in our DFT code, 3 runs (283 atoms): 861 to 1,003 s each on 32 vCPUs (Intel Xeon).", "HISS single point with a search for lower states in our DFT code (282 atoms): 53 s on one H200.", "r²SCAN displacements of hydrogen in our DFT code, 3 runs (283 atoms): 111 to 442 s each on 16 vCPUs (AMD EPYC, Intel Xeon)."]}